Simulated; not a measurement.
{"formula": "CuInTe2", "space_group": "I-42d", "property": "point defect", "of": {"defect": "interstitial In"}, "method": {"name": "r²SCAN+rVV10 supercell at one k-point, searched from several starting structures in PBEsol, corrected for its size, and set against HSE06's band edges", "program": "VASP 6.6.1, with our DFT code for the band edges and the permittivity, and pydefect 0.10.1 for the correction", "known_error": "This sort of defect wasn't checked systematically, but donors' levels deeper than 0.1 eV were 0.4 eV from measured ones on average, and anion vacancies' 0.6 eV; formation energies were 0.5 eV off for Schottky and Frenkel pairs, nearly all in halides, and a like calculation of neutral oxygen vacancies was 0.8 eV off."}, "notes": ["The remaining notes are on the crystal's structure and ground state.", "The ground state's two gaps alone don't show whether spin–orbit coupling has inverted the bands.", "r²SCAN+rVV10 puts Cu's and Ag's filled d levels too high, so such a compound's gap is typically 0.6 to 1.1 eV too narrow, and can close.", "With spin–orbit coupling a gap in r²SCAN+rVV10 is usually too narrow, unless the bands are inverted, so it needn't be nearer the real one than the gap without."], "caution": "Some of these results are doubtful; see the notes after them.", "values": {"host_band_gap_eV": 1.02, "stable_charges": [3, 1, 0], "transition_levels": [{"charges": "+3/+1", "above_valence_band_eV": 0.2, "below_conduction_band_eV": 0.82}, {"charges": "+1/0", "above_valence_band_eV": 1.01, "below_conduction_band_eV": 0.01, "kind": "shallow donor"}], "formation_energy_with_fermi_level_at_valence_band_top_eV": {"+3": 1.31, "+2": 1.69, "+1": 1.71, "0": 2.73, "-1": 3.96}, "formation_energy_with_fermi_level_in_mid_gap_eV": 2.22, "growth_for_these_energies": {"favours_the_defect": "most", "chemical_potentials_from_elements_at_0_K_eV": {"In": -0.42}, "in_equilibrium_with": ["elemental Cu", "solid InTe (structure by analogy)"]}, "opposite_growth": {"chemical_potentials_from_elements_at_0_K_eV": {"In": -1.21}, "in_equilibrium_with": ["elemental Te", "solid Cu₂InTe₃ from Alexandria"], "adds_to_formation_energy_eV": 0.78}}, "structure": {"cell": {"a": 6.197, "c": 12.416}, "sites": [["Cu", "4a", 0, 0, 0], ["In", "4b", 0, 0, 0.5], ["Te", "8d", 0.2157, 0.25, 0.125]], "relaxed_in": "r²SCAN+rVV10", "starting_structure": "a measured one from the Crystallography Open Database"}, "ground_state": {"method": "r²SCAN+rVV10", "program": "our DFT code", "energy_above_hull_meV_per_atom": 0, "magnetic_order": "none"}, "notes_on_the_results": {"notes": ["Charges from +3 to −1 were calculated, in a supercell of 48 atoms whose images lie 11.6 Å apart. There, at one mean-value k-point, away from Γ, VASP relaxed 29 defect structures with PBEsol, and then, with r²SCAN+rVV10, the best at each charge that the defect held. A relaxation stops, often at its first step in the second functional, once it is predicted to gain under 4 meV more in the first or 8 meV in the second, and that gain is counted. One that runs out of steps may have up to 50 meV left. The size correction (after Kumagai and Oba) uses a static permittivity of 12.0 to 12.4 by axis, from our DFT code's perturbation theory with r²SCAN. That functional gives this crystal a direct gap of only 0.48 eV, so the permittivity is a rough one, from a coarse k-mesh that avoids the points of high symmetry.", "Aligned by the mean electrostatic potential, HSE06's valence-band top lies 0.39 eV below r²SCAN+rVV10's, and its conduction-band bottom 0.16 eV above r²SCAN+rVV10's, whose gap is 0.47 eV with the supercell's settings. These values leave out spin–orbit coupling, which narrows the ground state's gap by 0.18 eV. Unless it is said below, a deep level stays put while those edges move, so its depth changes by that edge's shift.", "The level (+3/+1) takes more than one electron at once (negative U), and there the charge +2 lies 0.18 eV higher. The level (+1/0) is shallow: no deeper state of its electron was found by a search that began in PBEsol, and a hydrogen-like model with a calculated band mass of 0.085 free-electron masses binds it by under 0.01 eV. No negative state was found to be stable in the gap (though the crossing (+1/−1) lies only 0.10 eV inside the conduction band).", "At a charge of +3, it has 4 Te at 2.78 Å, and one Cu atom has moved 4.3 Å away from it. At a charge of +1, it has 2 Cu at 2.67 Å, 2 In at 2.94 Å and 4 Te at 2.97 to 3.22 Å.", "At a charge of −1 it or the atoms near it can rearrange, but the best such structure that was found misses being stable by 0.22 eV where it comes nearest: it has 4 Te at 2.92 to 3.40 Å, 3 In at 2.93 to 3.51 Å and 1 Cu at 3.05 Å, and one In atom has moved 1.6 Å off its site.", "From its element at 0 K, whatever else that would form, it costs 0.42 eV less.", "At a charge of +3 the defect can capture an electron from the conduction-band bottom, which frees 0.64 eV. Its luminescence isn't settled, since the runs of the two charges have the added atom or a neighbour in quite different places, which may be other forms, or only other sites of the same kind, so these numbers are only for information. The atoms then move, and give 0.39 eV to phonons, so the emission peaks at 0.25 eV. Of that relaxation, 0.12 eV is the correction for the cell's size, mostly for the ions' polarisation beyond it. The motion and its forces are only those within the cell. By the forces that set off that motion, the phonons' mean energy is 7 meV, and so the Huang–Rhys factor is 59. That makes the band 0.12 eV wide at half its height in the cold, and 0.34 eV at 300 K. The two states' parabolas cross 0.04 eV up, which is the classical barrier to capture without light. Any error in HSE06's gap passes into these energies. This capture is at the level (+3/+2), 0.38 eV above the valence-band top and 0.64 eV below the conduction-band bottom. That isn't among the levels above, since the state at a charge of +2 misses being stable by 0.18 eV where it comes nearest. In that state, with one unpaired electron, it has 2 Cu at 2.63 Å, 2 In at 3.03 Å and 3 Te at 3.04 to 3.19 Å. The atoms' path between the two charges isn't known, so the phonons' energy, the Huang–Rhys factor and the barrier can't be trusted. By these energies so much of what the capture frees goes to phonons that it would hardly give light, so its peak and width are only for information. In our tests in GaN, this method's emission peaks were 0.15 to 0.9 eV too low.", "That near the valence-band top, and at so high a charge, (+3/+1) may not lie in the gap at all, given the error of the correction for the cell's size. At charges of +3, +1 and −1, eleven of the structures began with this In exchanged with a nearby Cu, or in a further void, between cations. Low-lying results were relaxed at neighbouring charges too. At least one of those runs didn't settle, or rearranged the whole cell, and is left out. The promising ones were relaxed with r²SCAN+rVV10 too, and were to count only where they lay over 0.05 eV below the best other structure. In VASP's runs with r²SCAN+rVV10, those led to a lower structure than the rest of the search did, by 0.65 eV at +3 and 0.50 eV at +1. At +3 this In has taken the place of one Cu, and lies 0.04 Å from that site. So the defect is there really In on Cu's site, with an interstitial Cu 4.28 Å away. At +3 that Cu has 1 Cu at 2.50 Å, 3 Te at 2.63 to 2.68 Å and 2 In at 2.71 to 2.82 Å. At +1 this In still lies between the sites, and has taken no other element's. No barrier between the forms was calculated, so a higher one may persist, with other levels. With a shallow or a trapped carrier, the defect keeps the form that it has at the charge which binds that carrier. Not every stable charge has that form, and a level between two forms holds only in equilibrium, since the atoms have to change places. At −1 a structure with this In as an ordinary interstitial and one with it sharing Te's site are about equally low, so which of them the defect takes is uncertain. The distortions that might trap a carrier at +3 were sought only on the In and the atoms nearest it, which needn't include the displaced Cu. Once this In has the site of one Cu, and that atom lies about 4.8 Å away or more, the two are taken as separate defects, and aren't counted here. Those may together cost less.", "Where this defect's charge is +3, an atom has left its site, or a carrier lies some way off, so the defect has no clear centre. The size correction's point charge is then put at whichever of several places, among the defect's parts, makes the correction largest. One point charge describes so extended a defect only roughly, so that energy and its levels are less sure.", "The size correction reaches 1.7 eV, so the energy at a charge of +3 is less sure. The level (+3/+1) lies inside r²SCAN's own valence band, and would leave the gap if it moved with that edge to HSE06's. Each charge's spin was chosen in PBEsol, at a k-point that splits degenerate levels, so a higher one may be the true one. Only its likeliest places were calculated, so a lower one may have been missed. Only the nearest neighbours are listed, so longer bonds may be left out."]}, "run_times": {"this_property": ["Our DFT code, r²SCAN single point, 2 runs (8 atoms): 7 s (36 k-points) and 10 s (144 k-points) on 4 vCPUs (AMD EPYC).", "Our DFT code, r²SCAN single point with band energies, 3 runs (8 atoms): from 9 s (75 k-points, bands at 4 k-points) to 18 s (5×5×5 k-mesh, bands at 61 k-points) on 4 vCPUs (AMD EPYC), summing to 38 s.", "Our DFT code, HSE06 single point with band energies (8 atoms, 75 k-points, bands at 1 k-point): 62 s on 16 vCPUs (AMD EPYC).", "Our DFT code, r²SCAN DFPT permittivity and Born charges with their ground state (8 atoms, 32 k-points): 6.4 min on 4 vCPUs (AMD EPYC).", "Our DFT code, r²SCAN DFPT Γ-point phonons with their ground state (8 atoms, 32 k-points): 18 min on 4 vCPUs (AMD EPYC).", "pydefect, finite-size charge corrections, 36 runs: 2 to 4 s each on 4 vCPUs, summing to 95 s.", "Its runs, timed or not, include those on the perfect crystal, and any on an element, but not those behind its hull of competing phases."]}}